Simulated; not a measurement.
{"formula": "Rb2CmBr6", "space_group": "P-3m1", "property": "magnetic ground state among collinear orders", "method": {"name": "r²SCAN+rVV10", "program": "dft", "known_error": "On compounds of Ce, Yb and the actinides in our tests, it told rightly whether a magnet has a net moment or is an antiferromagnet in 29 of 41, and gave moments to 30 of 43 that have no magnetic order."}, "notes": ["The moments are spins alone, and a site's is that within a sphere whose radius is about 0.4 of its atom's shortest bond.", "The values with spin–orbit coupling rest on a further run, with no atom moved and the spins started along c. All the others leave it out.", "The polarisation is averaged over about 0.1 eV.", "Nearly all the compounds of Cm from which the hull is built are copies of like elements' compounds, so a missing competing phase is likelier than usual.", "A partly filled 5f shell has several states in r²SCAN, and a calculation can end in one that is up to 0.1 eV per atom above the lowest, with another gap and another ranking of the magnetic orders.", "The moments on curium are the spins alone, without the orbital moment, which opposes the spin and is usually as large or larger. The real moments on curium, and their order, may be quite different, or they may vanish."], "caution": "Some of these results are doubtful; see the notes after them.", "structure": {"cell": {"a": 7.551, "c": 6.23}, "sites": [["Rb", "2d", "1/3", "2/3", 0.2487], ["Cm", "1a", 0, 0, 0], ["Br", "6i", 0.1755, 0.8245, 0.7458]], "relaxed_in": "r²SCAN+rVV10", "starting_structure": "a guess, made by putting other elements into a structure that a learned potential had relaxed, and scaling its cell"}, "values": {"magnetic_order": "ferromagnetic", "kind_of_order_is_decided_in_this_method": true, "net_moment_μB_per_formula_unit": 6.0, "magnetisation_T": 0.23, "site_moments_μB": {"Cm": 6.54, "Br": -0.11}, "spin_polarisation_at_fermi_level_percent": 99, "whole_band_gap_of_the_insulating_spin_eV": 3.31, "with_spin_orbit": {"sizes_of_spin_moments_μB": {"Cm": 6.34}, "net_spin_moment_μB_per_formula_unit": 5.91}, "without_it_on_the_same_k_points": {"sizes_of_spin_moments_μB": {"Cm": 6.56}, "net_spin_moment_μB_per_formula_unit": 6.0}, "list_of_orders": [{"order": "parallel spins", "energy_meV_per_magnetic_atom": 0}, {"order": "spins opposed in half of the Cm–Cm pairs at 6.23 Å and none at 7.55 Å", "energy_meV_per_magnetic_atom": 8.4}, {"order": "spins opposed in all of the Cm–Cm pairs at 6.23 Å and none at 7.55 Å", "energy_meV_per_magnetic_atom": 15.8}, {"order": "spins opposed in none of the Cm–Cm pairs at 6.23 Å and 2/3 at 7.55 Å", "energy_meV_per_magnetic_atom": 70}]}, "ground_state": {"method": "r²SCAN+rVV10", "program": "dft", "energy_above_hull_meV_per_atom": 111}, "notes_on_the_results": {"notes": ["By their coarse meshes of k-points, the list's energies can be several meV off.", "Another structure of this formula, one built by analogy with a form of Rb₂UBr₆, in space group P4/mnc, lies 6 meV per atom below the crystal.", "This is the lowest state found from seven collinear starts. The list's distances and energies, per Cm, are from rougher runs with fewer k-points, on the structure relaxed from parallel spins. With the two compared states relaxed and with the full k-points, the best other state of short period (spins opposed in all of the pairs at 6.23 Å and none at 7.55 Å) lies 7.8 meV per Cm higher. An order that turns over less often, as with two layers up and two down, or unevenly, as with one spin in four, lies closer to parallel spins, at +5.4 meV per Cm with the full k-points, but isn't counted as the best other state. The list leaves out further states, from +84 up.", "It is a half-metal, with its gap in the minority spin. r²SCAN puts the filled 5f levels of curium too high and the empty ones too low, which can close a gap, and then makes its magnetic order and spin polarisation unreliable. Such salts are usually insulators, so the real crystal may well have a gap.", "r²SCAN+rVV10 can choose the wrong magnetic order in a metal."]}}